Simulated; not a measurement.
{"formula": "BaTb2O4", "space_group": "Pnma", "property": "band gap under pressure", "method": {"name": "r²SCAN, from cells of slightly less and more volume with the shape and atoms relaxed, at 0 K", "program": "our DFT code", "known_error": "In our tests of r²SCAN on nine mostly stiff crystals without moments, the gap's dE/d ln V was on average 1.0 eV from the measured one and its dE/dP 7 meV per GPa, though a soft crystal's error per GPa can be many times that; none of those tests used our PAW files with 4f in the core."}, "notes": ["With 4f held in the core, the band edges are those of the other electrons, and the real crystal may have a 4f level between them.", "The remaining notes are on the crystal's structure and ground state.", "Tb is calculated as trivalent, with its 4f electrons held in the core, so their moment and levels are left out. Its PAW file is pslibrary's, regenerated with an added f projector that was set by agreement with VASP.", "Tb's filled 4f level can really lie above the anions' bands, and narrow the gap greatly.", "The gap in r²SCAN is usually too narrow, unless a real 4f level lies inside it."], "caution": "Some of these results are doubtful; see the notes after them.", "values": {"gap_slope_with_pressure_meV_per_GPa": 2.2, "gap_slope_with_log_volume_eV": -0.27, "least_direct_gap_slope_with_log_volume_eV": -0.27, "hydrostatic_bulk_modulus_GPa": 123}, "structure": {"cell": {"a": 10.44, "b": 3.476, "c": 12.169}, "sites": [["Ba", "4c", 0.2473, 0.25, 0.1487], ["Tb", "4c", 0.0749, 0.25, 0.3889], ["Tb", "4c", 0.0775, 0.25, 0.8904], ["O", "4c", 0.0706, 0.25, 0.5747], ["O", "4c", 0.29, 0.25, 0.8391], ["O", "4c", 0.3831, 0.25, 0.5183], ["O", "4c", 0.482, 0.25, 0.2827]], "relaxed_in": "r²SCAN", "starting_structure": "a calculated one from the Materials Project"}, "ground_state": {"method": "r²SCAN", "program": "our DFT code", "energy_above_hull_meV_per_atom": 0, "band_gap_eV": 3.76, "magnetic_order_without_4f_moments": "none"}, "notes_on_the_results": {"notes": ["With 2% less and more volume (steps of 0.02 in ln V), and the shape and atoms relaxed, the pressure changes by +2.55 and −2.36 GPa, which is a bulk modulus of 123 GPa. Each 1% of volume changes a by 0.43%, b by 0.24% and c by 0.33%.", "The r²SCAN gap changes by +4 meV when squeezed and by −7 meV when stretched, so dE/d ln V is −0.27 eV and dE/dP is 2.2 meV per GPa.", "The gap stays direct, so the least direct gap has nearly the same slope.", "A slope of under 1 eV in the volume is within the method's error, so even its sign is unsure.", "The remaining notes are on the crystal's structure and ground state.", "Learned potentials relaxed some other structures of this formula and put them higher, and DFT didn't calculate them, so one may still be lower."]}, "run_times": {"this_property": ["Our DFT code, r²SCAN relaxation in a fixed cell, 6 runs (28 atoms, 108 k-points): from 15 s to 38 s (both of those: 3 steps) on 16 vCPUs, summing to 2.2 min.", "Our DFT code, r²SCAN single point with band energies, 3 runs (28 atoms, 24 k-points, bands at 36 k-points): 7 to 17 s each on 16 vCPUs, summing to 32 s.", "Together these used 43 vCPU-minutes."]}}